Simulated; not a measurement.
{"formula": "Li4BaYb2As4", "space_group": "Immm", "property": "band gap", "method": {"name": "HSE06, without phonons or spin–orbit coupling", "program": "dft", "known_error": "In our tests HSE06 closed several narrow gaps, of up to 0.3 eV, and an optical one of 0.75 eV. A zero can also be false where the real crystal has a lower symmetry."}, "notes": ["The remaining notes are on the crystal's structure and ground state.", "r²SCAN binds trivalent Yb too weakly, by about 0.6 eV for each Yb atom beyond its usual error, and divalent YbCl₂ by 0.4, in our tests against measurement.", "r²SCAN puts ytterbium's filled 4f states too high, which often closes a gap, and then makes its magnetic order unreliable."], "caution": "Some of these results are doubtful; see the notes after them.", "values": {"band_gap_eV": 0.0}, "structure": {"cell": {"a": 4.219, "b": 7.546, "c": 14.583}, "sites": [["Li", "8l", 0, 0.3067, 0.3177], ["Ba", "2a", 0, 0, 0], ["Yb", "4j", 0.5, 0, 0.3783], ["As", "4h", 0, 0.1743, 0.5], ["As", "4i", 0, 0, 0.2287]], "relaxed_in": "r²SCAN", "starting_structure": "a calculated one from the Open Quantum Materials Database"}, "ground_state": {"method": "r²SCAN", "program": "dft", "energy_above_hull_meV_per_atom": 42, "band_gap_eV": 0.0, "band_gap_with_spin_orbit_eV": 0.0, "magnetic_order": "ferromagnetic", "kind_of_order_is_decided_in_this_method": false}, "notes_on_the_results": {"notes": ["HSE06 loses the moments that r²SCAN has, so its result is for a state without any.", "The remaining notes are on the crystal's structure and ground state.", "The magnetic order is undecided, since the lowest states are too close to rank with confidence. DFT often gives a metal weak moments that the real one lacks, so this one's may not be real.", "Spin–orbit coupling takes the ground state's density of states at the Fermi level from 0.55 to 1.86 per eV per atom. So large a change may come from a sharp peak, and is then unreliable.", "Spin–orbit coupling takes the ground state's largest spin moment from 0.22 to 0.11 μB.", "Its moment on Yb probably comes from its 4f states lying too high, since divalent Yb has none."]}, "run_times": {"this_property": ["HSE06 single point with band energies (11 atoms, 80 k-points, bands at 7 k-points, spin-polarised): 11 min on 16 vCPUs (Intel Xeon)."]}}